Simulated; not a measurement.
{"material": "YAu", "space_group": "Cmcm (63)", "method": "Plane-wave PAW DFT in our DFT code, on a perfect, fully ordered crystal, which may really be disordered, or stable only at another pressure or temperature. The main method, r²SCAN, relaxed it at 0 K within its space group, and searched its primitive cell for a lower electronic or magnetic state. Its Fermi surface is in r²SCAN, PBEsol, LAK (the meta-GGA of Lebeda, Aschebrock and Kümmel), HSE06 and r²SCAN with spin–orbit coupling, all from that structure and any moments, with no further search. Spin–orbit coupling is left out unless it's named. The interpolated bands were cut into sheets at a row of energies, for a thermal mean at 295 K, and Chambers's formula was summed over the electrons' semiclassical orbits on them, without magnetic breakdown. Except in any section on phonons, the scattering isn't calculated. Every state is assumed to have either the same mean free path λ or the same relaxation time, whose size then cancels from the weak-field Hall coefficient.", "definitions": "The Hall tensor R is that of E = (R B) × J, and is negative for electrons. Its mean is a third of its trace. The Hall density is 1/|eR|, from that mean, and counts the carriers only for a single round pocket. ρλ is the resistivity times an equal path, and its mean is that of the mean conductivity. The Hall mobility is the size of the mean R over the mean resistivity, so in an anisotropic metal it mixes directions. It's left out where the anisotropy is extreme, or puts it above the mobility for every choice of axes. The ballistic conductance is per area of the named plane. x lies along a, y in the plane of a and b, and z at right angles to both.", "tests": "Our tests, as shares of a Hall tensor's largest component (or of 0.5e-10 m³/C, if that is more), for assumed scattering: in the main method, finer meshes and sheets moved about 4,000 metals' tensors at 0 K by a median 0.3%, about one in 100 by over 10%, and the worst by 56%. Our own sum over the triangles stands in for the orbits where the usual sheets failed, where ρλ differs over tenfold between directions, or where the tensors at 0 and 295 K lie very far apart. In PBEsol, VASP with BoltzTraP2 repeated 131 cells of up to 8 atoms within a median 2.5% for equal paths and 5% for equal times, though a tenth were over about 20% off, and the worst 73%. The finer settings moved the mean transverse magnetoresistance at 100 T nm by a median 0.3% of itself and up to 20%, where it's over 0.001%. HSE06's k-mesh is twice as coarse as the others', and neither it nor the phonons' meshes were tested.", "lab_check": "Our Hall coefficients missed their lab check, which was fixed beforehand for equal paths. In 15 nonmagnetic compounds at room temperature, two of them silicides and none an aluminide, the main method's differed from the measured ones by a median 59%, with one sign wrong, and 5 of 14 elements' signs were wrong too. For equal times the compounds' differed by 57%, with no sign wrong. With the phonons' own scattering they differed by 39%, with no sign wrong, in the 14 that gave a value. Most of the measurements are of films or were read off figures, and three doubtful ones were left out. Other studies of three of our worst misses, which we looked for only afterwards, differ from those used by up to tenfold and lie nearer to ours, so these figures may overstate our errors up to twofold.", "series": ["The Au–Y system: Hall coefficients", "Crystals in Cmcm with 2 Au and 2 X in the primitive cell: Hall coefficients", "Crystals in Cmcm with 2 Y and 2 X in the primitive cell: Hall coefficients"], "doubts": ["Some of these results are doubtful; see the notes after them."], "with_the_phonons'_scattering": {"method": "The linearised Boltzmann equation was solved at 295 K, at each functional's own 0 K lattice and without spin–orbit coupling, with harmonic phonons and their couplings from density-functional perturbation theory. It leaves out thermal expansion, anharmonicity, defects and all other scattering. The mean free path is ρλ over the resistivity, averaged over three axes.", "by_method": {"r²SCAN": {"Hall_coefficient_1e-10_m3_C": {"field along a": -6.11, "field along b": -0.474, "field along c": 6.22, "mean": -0.12}, "resistivity_uohm_cm": {"along a": 24.5, "along b": 38.5, "along c": 29.3, "mean": 29.7}, "mean_free_path_nm": 5.25, "cell_lengths_A": [3.739, 10.977, 4.636]}, "PBEsol": {"Hall_coefficient_1e-10_m3_C": {"field along a": -4.81, "field along b": -0.678, "field along c": 5.18, "mean": -0.103}, "resistivity_uohm_cm": {"along a": 24.3, "along b": 32.6, "along c": 26.1, "mean": 27.2}, "mean_free_path_nm": 5.57, "cell_lengths_A": [3.69, 10.854, 4.605]}, "RPBE": {"Hall_coefficient_1e-10_m3_C": {"field along a": -4.8, "field along b": -0.012, "field along c": 5.66, "mean": 0.28}, "resistivity_uohm_cm": {"along a": 25.9, "along b": 36.8, "along c": 28.1, "mean": 29.6}, "mean_free_path_nm": 5.27, "cell_lengths_A": [3.797, 11.092, 4.723]}}, "the_resistivity's_lab_check": "This method missed its lab check. At room temperature the main method differed from the measured phonon-limited resistivities of 10 compounds by a factor of 1.6 on average (7 too low). Studies of one compound can differ by 70%. It differed from 16 less certain values, most of which include defects' resistance, by a factor of 1.9 on average (15 too low).", "notes_on_the_results": {"doubts": ["With the phonons' scattering, the methods disagree on the mean Hall coefficient's sign."]}}, "Hall_coefficient_at_295_K_for_assumed_scattering_1e-10_m3_C": {"r²SCAN": {"equal_mean_free_paths": {"field along a": -2.47, "field along b": 0.161, "field along c": 1.74, "mean": -0.19}, "equal_relaxation_times": {"field along a": -6.25, "field along b": 0.198, "field along c": 5.17, "mean": -0.292}}, "PBEsol": {"equal_mean_free_paths": {"field along a": -3.18, "field along b": 0.105, "field along c": 1.94, "mean": -0.38}, "equal_relaxation_times": {"field along a": -5.81, "field along b": 0.147, "field along c": 4.54, "mean": -0.374}}, "LAK": {"equal_mean_free_paths": {"field along a": -1.47, "field along b": 0.335, "field along c": 1.81, "mean": 0.227}, "equal_relaxation_times": {"field along a": -5.98, "field along b": 0.28, "field along c": 5.08, "mean": -0.208}}, "HSE06": {"equal_mean_free_paths": {"field along a": -0.297, "field along b": 0.315, "field along c": 1.98, "mean": 0.664}, "equal_relaxation_times": {"field along a": -5.5, "field along b": 0.467, "field along c": 5.67, "mean": 0.212}}, "r²SCAN with spin–orbit coupling": {"equal_mean_free_paths": {"field along a": -2.0, "field along b": 1.62, "field along c": 1.02, "mean": 0.211}, "equal_relaxation_times": {"field along a": -6.78, "field along b": 1.43, "field along c": 4.72, "mean": -0.211}}}, "its_mean_for_equal_paths": {"sign": "The methods disagree on its sign.", "range_across_methods_1e-10_m3_C": 1.04, "as_percent_of_their_mean_size": 310.0, "equal_times_give_the_opposite_sign_in": ["LAK", "r²SCAN with spin–orbit coupling"]}, "by_band_in_r²SCAN_for_equal_paths": {"about": "The bands near the Fermi level, upwards in energy, but for those with next to no part. Two that a screw axis sticks together on a face of the zone count as one.", "bands": [{"percent_of_the_conductivity": 51.2, "part_of_the_mean_Hall_coefficient_1e-10_m3_C": 1.37}, {"percent_of_the_conductivity": 48.8, "part_of_the_mean_Hall_coefficient_1e-10_m3_C": -1.56}]}, "magnetoresistance": {"about": "The rise of the resistivity in a field, in % and to no finer than 0.001, for equal paths. It depends only on the field times the path. A mean is over fields and currents along x, y and z. These values have no lab check.", "transverse_mean": {"r²SCAN": {"100 T nm": 1.6, "1000 T nm": 43.0}, "PBEsol": {"100 T nm": 1.6, "1000 T nm": 43.0}, "LAK": {"100 T nm": 1.6, "1000 T nm": 44.0}, "HSE06": {"100 T nm": 1.5, "1000 T nm": 43.0}, "r²SCAN with spin–orbit coupling": {"100 T nm": 0.99, "1000 T nm": 36.0}}, "longitudinal_mean": {"r²SCAN": {"100 T nm": 0.84, "1000 T nm": 18.0}, "PBEsol": {"100 T nm": 0.86, "1000 T nm": 18.0}, "LAK": {"100 T nm": 0.83, "1000 T nm": 18.0}, "HSE06": {"100 T nm": 0.79, "1000 T nm": 19.0}, "r²SCAN with spin–orbit coupling": {"100 T nm": 0.47, "1000 T nm": 16.0}}, "in_r²SCAN_at_100_T_nm": {"field along x": {"current along x": 0.51, "current along y": 2.0, "current along z": 1.9}, "field along y": {"current along x": 1.2, "current along y": 1.3, "current along z": 1.7}, "field along z": {"current along x": 0.83, "current along y": 2.1, "current along z": 0.75}}}, "Fermi_surface": {"r²SCAN": {"rho_lambda_1e-16_ohm_m2": {"along a": 14.1, "along b": 17.6, "along c": 15.9, "mean": 15.7}, "mean_speed_1e5_m_s": 4.67, "ballistic_conductance_1e15_S_m2": {"(001)": 0.465, "(100)": 0.47, "(010)": 0.432, "(110)": 0.487, "(101)": 0.511, "(011)": 0.458, "(111)": 0.505}}, "PBEsol": {"rho_lambda_1e-16_ohm_m2": {"along a": 14.2, "along b": 17.2, "along c": 15.6, "mean": 15.6}, "mean_speed_1e5_m_s": 4.53, "ballistic_conductance_1e15_S_m2": {"(001)": 0.476, "(100)": 0.467, "(010)": 0.44, "(110)": 0.488, "(101)": 0.515, "(011)": 0.466, "(111)": 0.508}}, "LAK": {"rho_lambda_1e-16_ohm_m2": {"along a": 14.0, "along b": 18.0, "along c": 15.4, "mean": 15.6}, "mean_speed_1e5_m_s": 4.61, "ballistic_conductance_1e15_S_m2": {"(001)": 0.475, "(100)": 0.472, "(010)": 0.425, "(110)": 0.489, "(101)": 0.516, "(011)": 0.468, "(111)": 0.51}}, "HSE06": {"rho_lambda_1e-16_ohm_m2": {"along a": 13.9, "along b": 18.3, "along c": 15.0, "mean": 15.5}, "mean_speed_1e5_m_s": 5.12, "ballistic_conductance_1e15_S_m2": {"(001)": 0.486, "(100)": 0.477, "(010)": 0.421, "(110)": 0.494, "(101)": 0.519, "(011)": 0.478, "(111)": 0.514}}, "r²SCAN with spin–orbit coupling": {"rho_lambda_1e-16_ohm_m2": {"along a": 14.4, "along b": 21.5, "along c": 19.6, "mean": 18.0}, "mean_speed_1e5_m_s": 4.3, "ballistic_conductance_1e15_S_m2": {"(001)": 0.378, "(100)": 0.445, "(010)": 0.364, "(110)": 0.45, "(101)": 0.467, "(011)": 0.377, "(111)": 0.459}}}, "at_0_K": {"Hall_coefficient_1e-10_m3_C": {"r²SCAN": {"equal_mean_free_paths": {"field along a": -2.97, "field along b": 0.23, "field along c": 1.85, "mean": -0.296}, "equal_relaxation_times": {"field along a": -6.62, "field along b": 0.438, "field along c": 6.14, "mean": -0.012}}}, "largest_change_of_a_component_with_finer_meshes_and_sheets_in_r²SCAN": {"equal_mean_free_paths": {"1e-10_m3_C": 0.005, "percent_of_the_largest_component": 0.2}, "equal_relaxation_times": {"1e-10_m3_C": 0.005, "percent_of_the_largest_component": 0.1}}}, "copper_calculated_likewise": {"Hall_coefficient_at_295_K_1e-10_m3_C": {"with_the_phonons'_scattering": {"r²SCAN": -0.399, "PBEsol": -0.389, "RPBE": -0.477}, "equal_mean_free_paths": {"r²SCAN": -0.357, "PBEsol": -0.358, "LAK": -0.35, "HSE06": -0.375}, "equal_relaxation_times": {"r²SCAN": -0.452, "PBEsol": -0.453, "LAK": -0.444, "HSE06": -0.472}}, "transverse_magnetoresistance_at_100_T_nm_percent": {"r²SCAN": 0.027, "PBEsol": 0.027, "LAK": 0.027, "HSE06": 0.028}}, "structure_in_r²SCAN": {"conventional_cell": {"lengths_A": [3.739, 10.9766, 4.6362], "angles_deg": [90.0, 90.0, 90.0]}, "primitive_vectors_A": [[1.8695, -5.4883, 0.0], [1.8695, 5.4883, 0.0], [0.0, 0.0, 4.6362]], "fractional_sites": [["Y", 0.8616, 0.1384, 0.25], ["Y", 0.1384, 0.8616, 0.75], ["Au", 0.5875, 0.4125, 0.25], ["Au", 0.4125, 0.5875, 0.75]]}, "notes_on_the_results": {"doubts": ["In HSE06 the program warned of a possible lower state, with a gap or unpaired spins, though true metals can get that warning too. None was searched for.", "The mean Hall coefficient's sign depends on the scattering: r²SCAN's for equal paths is the opposite of that for the phonons' own scattering in RPBE, and so may be wrong.", "In r²SCAN its bands' parts of the mean Hall coefficient for equal paths nearly cancel, so unequal scattering could change even its sign."]}, "run_times": ["r²SCAN relaxation of the crystal, with a search for lower electronic states, in our DFT code (4 atoms): 75 s on 32 vCPUs (AMD EPYC).", "r²SCAN Fermi sheets at 295 K, with their orbits in a magnetic field, in our DFT code (4 atoms): 198 s on 16 vCPUs (Intel Xeon).", "r²SCAN Fermi sheets at 0 K, with their orbits in a magnetic field, in our DFT code, 2 runs (4 atoms): 20 to 49 s each on 16 vCPUs (AMD EPYC).", "PBEsol Fermi sheets at 295 K, with their orbits in a magnetic field, in our DFT code (4 atoms): 75 s on 16 vCPUs (AMD EPYC).", "LAK Fermi sheets at 295 K, with their orbits in a magnetic field, in our DFT code (4 atoms): 196 s on 16 vCPUs (AMD EPYC 9755).", "HSE06 Fermi sheets at 295 K, with their orbits in a magnetic field, in our DFT code (4 atoms): 129 s on 16 vCPUs (AMD EPYC).", "r²SCAN with spin–orbit coupling Fermi sheets at 295 K, with their orbits in a magnetic field, in our DFT code (4 atoms): 206 s on 16 vCPUs (AMD EPYC 9755).", "r²SCAN phonons and their Hall coefficient, in our DFT code (4 atoms): 1,069 s on 32 vCPUs (Intel Xeon).", "PBEsol relaxation of the crystal, with a search for lower electronic states, in our DFT code (4 atoms): 123 s on 32 vCPUs (AMD EPYC 9755).", "PBEsol phonons and their Hall coefficient, in our DFT code (4 atoms): 553 s on 32 vCPUs (Intel Xeon).", "RPBE relaxation of the crystal, with a search for lower electronic states, in our DFT code (4 atoms): 62 s on 32 vCPUs (AMD EPYC).", "RPBE phonons and their Hall coefficient, in our DFT code (4 atoms): 1,033 s on 32 vCPUs (AMD EPYC 9755)."]}